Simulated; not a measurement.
{"formula": "Ca2AuGa12", "space_group": "P4/mmm", "property": "optical response and colour of a metal", "method": {"name": "r²SCAN", "program": "dft", "known_error": "In our tests on 21 metals, its reflectance near 633 nm missed the measured one by 4 percentage points in the median, but by 19 to 28 in copper, TiN and AuAl₂, and in an earlier test by 38 in VN."}, "notes": ["The spectrum is that of independent particles, without local fields or spin–orbit coupling. The free electrons' damping isn't calculated, but taken as 0.1 eV. The transitions between bands are smeared by 0.1 eV, and their lifetimes, which would smooth peaks and dips, are left out.", "A reflectance is a flat surface's at normal incidence, and the colour is that of its mirror reflection in daylight. They and ε are means over polarisations. The film is free-standing and has that mean ε, and the sunlight is AM1.5G. The sphere is far smaller than the wavelength, and a value for a range is a mean over photon energy. The dip is the lowest clear local minimum from 390 to 750 nm, and its place is only rough.", "The lowest plasmon is taken as the first energy at which ε₁ rises through zero with an ε₂ under 2, or under 5 if that zero is sharp. The strongest peak of energy loss can lie far higher. Over 8 eV ε₁ often grazes zero, so the plasmon can be many eV wide, and another zero could have counted. Its energy hasn't been tested against measurement."], "values": {"unscreened_plasma_energy_of_free_electrons_eV": 4.73, "least_unscreened_plasma_energy_over_polarisations_eV": 2.01, "polarisation_of_plasmon_and_onset": "across c", "lowest_plasmon_eV": 13.67, "interband_onset_eV": null, "reflectance_percent": {"450 nm": 64, "550 nm": 62, "633 nm": 59, "650 nm": 59}, "permittivity_at_633_nm": {"ε1": 2.0, "ε2": 29}, "dip_in_reflectance": {"wavelength_nm": 700, "reflectance_percent": 59}, "interband_ε2": {"0.5 eV": 60, "0.75 eV": 41, "1 eV": 35, "1.25 eV": 32, "1.5 eV": 31, "2 eV": 29, "3 eV": 23, "5 eV": 5.6}, "colour_CIELAB": {"L*": 82, "a*": -1, "b*": -3, "C*": 3}, "sunlight_absorbed_by_an_opaque_piece_percent": 36, "daylight_through_a_10_nm_film_percent": 14, "width_of_hyperbolic_range_eV": 0.0, "absorption_of_a_small_sphere_in_water_um2_per_um3": {"400 to 700 nm": 9.3, "700 to 1350 nm": 4.1}, "mean_interband_ε2_from_800_to_2500_nm": 38}, "structure": {"cell": {"a": 4.297, "c": 15.962}, "sites": [["Ca", "2g", 0, 0, 0.2521], ["Au", "1a", 0, 0, 0], ["Ga", "2h", 0.5, 0.5, 0.1843], ["Ga", "2h", 0.5, 0.5, 0.3376], ["Ga", "4i", 0, 0.5, 0.094], ["Ga", "4i", 0, 0.5, 0.4233]], "relaxed_in": "r²SCAN", "starting_structure": "a calculated one from the Alexandria database"}, "ground_state": {"method": "r²SCAN", "program": "dft", "energy_above_hull_meV_per_atom": 12, "magnetic_order": "none"}, "notes_on_the_results": {"notes": ["The free electrons' plasma energy is 4.73 eV (5.6 across c and 2.0 along c). The plasmon is given for light polarised across c, where the crystal conducts best. That polarisation's ε₁ first rises through zero at 1.75 eV, but with an ε₂ of 27 that is too damped to count as a plasmon. The lowest zero that is sharp, or has little loss, is the plasmon at 13.67 eV.", "For light polarised across c, the ε₂ of the transitions between bands is already over 1 at 0.3 eV, the lowest energy that is looked at, so no onset is given. A clear window, in which it stays under 1 just above the plasmon, is looked for only where the plasmon lies under 5 eV.", "At 633 nm, by axis, ε is −0.11 + 30i across c and 6.3 + 29i along c. Depending on the polarisation, it reflects 60% across c and 57% along c, a contrast of 3 points.", "The absorption of a small sphere of it in water has no strong, clear peak between 0.5 and 5 eV, but rises to 69 μm² per μm³ by 5 eV. The sphere's plasmon needs ε₁ near −3.5 and a small ε₂.", "From 0.3 eV, the lowest energy that is looked at, to 1.75 eV, ε₁ is negative for one polarisation and positive for another, and that is the widest of several such stretches. But to count as hyperbolic it has to be larger in size than ε₂ in both, and no such range is 0.05 eV wide. Within that stretch it comes nearest at 0.60 eV, where ε is −66 + 72i across c and 27 + 49i along c.", "The remaining notes are on the crystal's structure and ground state.", "The crystal's relaxation began in space group P4/nbm with 30 atoms in the primitive cell, and ended within 0.03 Å of the higher symmetry of space group P4/mmm."]}, "run_times": {"this_property": ["r²SCAN single point with independent-particle optics (15 atoms, 196 k-points, 98-point k-mesh for the optics, 194 bands, k·p interpolation between the k-points): 3.3 min on 4 vCPUs (Intel Xeon)."]}}